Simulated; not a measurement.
{"formula": "V12WGe3", "space_group": "Pmmm", "property": "optical response and colour of a metal", "method": {"name": "r²SCAN", "program": "dft", "known_error": "In our tests on 21 metals, its reflectance near 633 nm missed the measured one by 4 percentage points in the median, but by 19 to 28 in copper, TiN and AuAl₂, and in an earlier test by 38 in VN."}, "notes": ["The spectrum is that of independent particles, without local fields or spin–orbit coupling. The free electrons' damping isn't calculated, but taken as 0.1 eV. The transitions between bands are smeared by 0.1 eV, and their lifetimes, which would smooth peaks and dips, are left out.", "A reflectance is a flat surface's at normal incidence, and the colour is that of its mirror reflection in daylight. They and ε are means over polarisations. The film is free-standing and has that mean ε, and the sunlight is AM1.5G. The sphere is far smaller than the wavelength, and a value for a range is a mean over photon energy.", "The lowest plasmon is taken as the first energy at which ε₁ rises through zero with an ε₂ under 2, or under 5 if that zero is sharp. The strongest peak of energy loss can lie far higher. Over 8 eV ε₁ often grazes zero, so the plasmon can be many eV wide, and another zero could have counted. Its energy hasn't been tested against measurement."], "structure": {"cell": {"a": 4.747, "b": 4.777, "c": 9.505}, "sites": [["V", "2i", 0.2525, 0, 0], ["V", "2j", 0.2553, 0, 0.5], ["V", "2r", 0, 0.5, 0.1239], ["V", "2r", 0, 0.5, 0.3742], ["V", "4v", 0.5, 0.2538, 0.2514], ["W", "1f", 0.5, 0.5, 0], ["Ge", "1h", 0.5, 0.5, 0.5], ["Ge", "2q", 0, 0, 0.2515]], "relaxed_in": "r²SCAN", "starting_structure": "a guess, made by putting other elements into a known structure and scaling its cell"}, "values": {"unscreened_plasma_energy_of_free_electrons_eV": 2.25, "least_unscreened_plasma_energy_over_polarisations_eV": 2.13, "polarisation_of_plasmon_and_onset": "along a", "lowest_plasmon_eV": 21.3, "interband_onset_eV": null, "reflectance_percent": {"450 nm": 59, "550 nm": 59, "633 nm": 61, "650 nm": 62}, "permittivity_at_633_nm": {"ε1": -3.0, "ε2": 28}, "interband_ε2": {"0.5 eV": 120, "0.75 eV": 77, "1 eV": 57, "1.25 eV": 50, "1.5 eV": 40, "2 eV": 27, "3 eV": 20, "5 eV": 10}, "plasmonic_quality_−ε1/ε2_at_633_nm": 0.11, "colour_CIELAB": {"L*": 82, "a*": 1, "b*": 1, "C*": 1}, "sunlight_absorbed_by_an_opaque_piece_percent": 36, "daylight_through_a_10_nm_film_percent": 16, "width_of_hyperbolic_range_eV": 0.0, "absorption_of_a_small_sphere_in_water_um2_per_um3": {"400 to 700 nm": 11, "700 to 1350 nm": 3.3}, "mean_interband_ε2_from_800_to_2500_nm": 63}, "ground_state": {"method": "r²SCAN", "program": "dft", "energy_above_hull_meV_per_atom": 10, "magnetic_order": "none"}, "notes_on_the_results": {"notes": ["The free electrons' plasma energy is 2.25 eV (2.5 along a, 2.1 along b and 2.1 along c). The plasmon is given for light polarised along a, where the crystal conducts best. That polarisation's ε₁ first rises through zero at 0.30 eV, but with an ε₂ of 198 that is too damped to count as a plasmon. The lowest zero that is sharp, or has little loss, is the plasmon at 21.30 eV.", "For light polarised along a, the ε₂ of the transitions between bands is already over 1 at 0.3 eV, the lowest energy that is looked at, so no onset is given. A clear window, in which it stays under 1 just above the plasmon, is looked for only where the plasmon lies under 5 eV.", "At 633 nm, depending on the polarisation, it reflects 62% along a, 59% along b and 61% along c, a contrast of 2 points by the unrounded values.", "The absorption of a small sphere of it in water has no strong, clear peak between 0.5 and 5 eV, but rises to 52 μm² per μm³ by 5 eV. The sphere's plasmon needs ε₁ near −3.5 and a small ε₂.", "From 0.87 eV to 1.17 eV, ε₁ is negative for one polarisation and positive for another, and that is the widest of several such stretches. But to count as hyperbolic it has to be larger in size than ε₂ in both, and no such range is 0.05 eV wide. Within that stretch it comes nearest at 0.93 eV, where ε is 6.1 + 56i along a, −3.2 + 64i along b and −6.2 + 60i along c."]}, "run_times": {"this_property": ["r²SCAN single point with independent-particle optics (16 atoms, 294 k-points, 147-point k-mesh for the optics, 240 bands, k·p interpolation between the k-points): 5.4 min on 4 vCPUs (Intel Xeon)."]}}